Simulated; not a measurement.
{"formula": "Ba3La2UP6", "space_group": "C2/m", "property": "band gap", "method": {"name": "HSE06, without phonons or spin–orbit coupling, but for the values that name the coupling", "program": "dft", "known_error": "In our three tests on gaps that end in an empty f level, HSE06 without spin–orbit coupling lay 0 to 1.1 eV above the measured optical gap."}, "notes": ["HSE06's band edges were sought on its k-mesh, at points where the ground state's bands lie at or near their edges, and where its own levels pointed to a narrower gap. So a place that symmetry doesn't fix is usually taken from those bands, and is only rough.", "The change that spin–orbit coupling makes to the gap is from HSE06 made self-consistent with it.", "Coordinates of k are in the reciprocal axes of the conventional cell."], "values": {"band_gap_eV": 1.07, "gap_type": "indirect", "valence_top_at": "near k = (0.15, 1, 0.35)", "conduction_bottom_at": "zone-boundary point k = (0, 1, 0)", "least_direct_gap_eV": 1.14, "least_direct_gap_at": "zone-boundary point k = (0.5, 0.5, −0.5)", "band_gap_with_spin_orbit_eV": 1.07, "least_direct_gap_with_spin_orbit_eV": 1.14}, "structure": {"cell": {"a": 7.464, "b": 12.911, "c": 7.718, "beta": 108.8}, "sites": [["Ba", "2a", 0, 0, 0], ["Ba", "4g", 0, 0.3291, 0], ["La", "4h", 0, 0.166, 0.5], ["U", "2d", 0, 0.5, 0.5], ["P", "4i", 0.2671, 0, 0.7083], ["P", "8j", 0.2206, 0.3481, 0.7067]], "relaxed_in": "r²SCAN+rVV10", "starting_structure": "a calculated one from the Alexandria database"}, "ground_state": {"method": "r²SCAN+rVV10", "program": "dft", "energy_above_hull_meV_per_atom": 43, "band_gap_eV": 0.75, "band_gap_with_spin_orbit_eV": 0.67, "magnetic_order": "none"}, "run_times": {"this_property": ["HSE06 single point with band energies, 2 runs (12 atoms): 82 s (18 k-points, bands at 3 k-points) and 3.0 min (45 k-points, bands at 10 k-points) on 16 vCPUs.", "HSE06+SOC single point with band energies (12 atoms, 18 k-points, bands at 3 k-points): 14 min on 16 vCPUs (Intel Xeon).", "Together these used 4.8 vCPU-hours."]}}